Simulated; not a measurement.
{"formula": "C26H30O10", "space_group": "P-1", "property": "relaxed structure and formation energy", "method": {"name": "r²SCAN+rVV10", "program": "dft", "known_error": "On molecular and organic crystals with hydrogen in our tests, none with a Hubbard U, it put 14 formation energies 0.1 eV per atom below their measured enthalpies, and made volumes 5% too small, on average. Its competing phases and elements may have used any of our builds. Put on one zero, their energies agreed within 0.13 meV per atom in nine of ten, but about one magnetic run in fifty ended in another state."}, "notes": ["The hull is built from a list of measured and predicted phases of these elements, in the same method. Most of those were relaxed by a learned potential and then loosely by DFT, which in a few left the potential's cell as it was.", "The formation energy leaves out zero-point energy, which matters with so much hydrogen.", "The cohesive energy is relative to free atoms, and not to free molecules.", "An organic compound can lie far above the hull and still keep, since its bonds change only over high barriers.", "The groups are judged by their atoms' distances, and leave out bonds to metals.", "A label such as C1 counts that element's sites, in the structure's order.", "The formation energy is relative to graphite, H₂ molecules and O₂ molecules.", "Our list of phases has no other structure of this formula, so none was compared.", "In a crystal of molecules, the gap in r²SCAN+rVV10 was typically 35 to 45% narrower than by G₀W₀ in our tests."], "values": {"formation_energy_eV_per_atom": -0.318, "energy_above_hull_meV_per_atom": 216, "cohesive_energy_eV_per_atom": 4.85, "band_gap_eV": 2.39, "gap_is_direct": false, "least_direct_gap_eV": 2.4, "density_g_per_cm3": 1.48, "volume_Å3_per_atom": 8.56, "magnetic_order": "none", "covalent_groups_of_non_metals_per_formula_unit": {"C26H30O10": 1}, "dimensions_of_bonding": 0, "is_polar": false, "nearest_neighbours_Å": {"C–H": 1.08, "C–O": 1.21, "C–C": 1.38}, "neighbours": {"C1": "1 H at 1.09 Å and 3 C (1 at 1.52, 1 at 1.53 and 1 at 1.54 Å)", "C2, C8 and C9": "1 O at 1.23 to 1.35 Å and 2 C at 1.38 to 1.54 Å", "C3, C5 and C6": "1 H at 1.08 Å and 2 C at 1.38 to 1.41 Å (C–C–C 120 to 121°)", "C4": "3 C (1 at 1.40, 1 at 1.41 and 1 at 1.47 Å)", "C7": "2 O at 1.21 and 1.33 Å (125° apart) and 1 C at 1.52 Å", "C10 and C11": "3 H at 1.08 to 1.09 Å and 1 O at 1.43 Å", "C12": "2 H at 1.09 Å (109° apart), 1 O at 1.46 Å and 1 C at 1.50 Å (O–C–C 106°)", "C13": "3 H at 1.09 Å and 1 C at 1.50 Å", "H1, H2, H3, H4, H5, H6, H7, H8, H9, H10, H11, H12, H13, H14 and H15": "1 C at 1.08 to 1.09 Å", "O1 and O4": "1 C at 1.21 to 1.23 Å", "O2, O3 and O5": "2 C at 1.33 to 1.46 Å (116 to 117° apart)"}, "lowest_mixture_of_other_formulas": [{"formula": "H2O", "space_group": "R-3", "share_of_atoms": 0.455, "formation_energy_eV_per_atom": -1.067, "structure_is_from": "the Materials Project"}, {"formula": "C", "share_of_atoms": 0.356}, {"formula": "CH4", "space_group": "I-43m", "share_of_atoms": 0.189, "formation_energy_eV_per_atom": -0.258, "structure_is_from": "the Materials Project"}], "energy_above_that_mixture_meV_per_atom": 216}, "structure": {"cell": {"a": 8.223, "b": 8.408, "c": 8.956, "alpha": 80.44, "beta": 74.87, "gamma": 71.54}, "sites": [["C", "2i", 0.0119, 0.0819, 0.4526], ["C", "2i", 0.064, 0.8892, 0.6927], ["C", "2i", 0.0956, 0.5771, 0.7238], ["C", "2i", 0.1128, 0.7194, 0.7719], ["C", "2i", 0.1527, 0.4193, 0.8014], ["C", "2i", 0.1859, 0.7017, 0.9015], ["C", "2i", 0.2069, 0.0681, 0.3973], ["C", "2i", 0.227, 0.4018, 0.9284], ["C", "2i", 0.2423, 0.5463, 0.9799], ["C", "2i", 0.2821, 0.1054, 0.9598], ["C", "2i", 0.3243, 0.6642, 0.1589], ["C", "2i", 0.4255, 0.2071, 0.3659], ["C", "2i", 0.4497, 0.3338, 0.4522], ["H", "2i", 0.052, 0.8134, 0.4757], ["H", "2i", 0.0368, 0.5871, 0.6264], ["H", "2i", 0.1392, 0.3098, 0.7625], ["H", "2i", 0.1478, 0.111, 0.9598], ["H", "2i", 0.1962, 0.814, 0.9374], ["H", "2i", 0.1942, 0.7527, 0.1938], ["H", "2i", 0.3328, 0.0049, 0.0436], ["H", "2i", 0.3654, 0.0857, 0.8434], ["H", "2i", 0.3425, 0.45, 0.4514], ["H", "2i", 0.3849, 0.6202, 0.2579], ["H", "2i", 0.4081, 0.7255, 0.0684], ["H", "2i", 0.4392, 0.2446, 0.2417], ["H", "2i", 0.4268, 0.6374, 0.6034], ["H", "2i", 0.4529, 0.286, 0.5724], ["H", "2i", 0.5149, 0.0816, 0.3832], ["O", "2i", 0.0818, 0.0103, 0.7395], ["O", "2i", 0.2449, 0.1999, 0.4272], ["O", "2i", 0.2872, 0.2559, 1.0108], ["O", "2i", 0.313, 0.9502, 0.3312], ["O", "2i", 0.3117, 0.5183, 0.1059]], "relaxed_in": "r²SCAN+rVV10", "before_relaxation": {"source": "a measured one from the Crystallography Open Database", "space_group": "P-1", "cell": {"a": 8.505, "b": 8.587, "c": 9.085, "alpha": 80.31, "beta": 75.64, "gamma": 75.25}, "sites": [["C", "2i", 0.0136, 0.0797, 0.4527], ["C", "2i", 0.0629, 0.8927, 0.6891], ["C", "2i", 0.0967, 0.5888, 0.7164], ["C", "2i", 0.1118, 0.7277, 0.7653], ["C", "2i", 0.1509, 0.4372, 0.7916], ["C", "2i", 0.1798, 0.7125, 0.8942], ["C", "2i", 0.1994, 0.0729, 0.3967], ["C", "2i", 0.2201, 0.4226, 0.9172], ["C", "2i", 0.2326, 0.5638, 0.9699], ["C", "2i", 0.2776, 0.1343, 0.9461], ["C", "2i", 0.3138, 0.6777, 0.1514], ["C", "2i", 0.4123, 0.2176, 0.3534], ["C", "2i", 0.4488, 0.328, 0.4419], ["H", "2i", 0.0381, 0.8304, 0.485], ["H", "2i", 0.0498, 0.5973, 0.6324], ["H", "2i", 0.1406, 0.3449, 0.7573], ["H", "2i", 0.1664, 0.1339, 0.9408], ["H", "2i", 0.1891, 0.805, 0.9287], ["H", "2i", 0.2054, 0.7462, 0.1806], ["H", "2i", 0.3172, 0.0442, 0.0159], ["H", "2i", 0.3491, 0.1255, 0.8465], ["H", "2i", 0.3618, 0.4247, 0.4484], ["H", "2i", 0.3644, 0.6453, 0.2384], ["H", "2i", 0.3819, 0.736, 0.0723], ["H", "2i", 0.4273, 0.2601, 0.2462], ["H", "2i", 0.4469, 0.6442, 0.608], ["H", "2i", 0.4551, 0.2755, 0.5429], ["H", "2i", 0.4868, 0.1119, 0.3625], ["O", "2i", 0.0798, 0.01, 0.7363], ["O", "2i", 0.2401, 0.2044, 0.4148], ["O", "2i", 0.2779, 0.2813, 0.9982], ["O", "2i", 0.2954, 0.9596, 0.3398], ["O", "2i", 0.2986, 0.5375, 0.0961]]}}, "measured": ["Measured at 292 K: a = 8.505 Å, b = 8.587 Å, c = 9.085 Å, α = 80.31°, β = 75.64° and γ = 75.25° (Wang et al., Acta Crystallographica E, 2005; COD 2207036). The relaxed volume is 8.6% smaller. In the measured cell, the relaxed fractional coordinates put every atom but H within 0.26 Å of its measured place, and every H within 0.40 Å. A measured place of H is often rough, above all where it was found with X-rays, which hardly see H and put it too near the atom that it is bonded to."], "notes_on_the_results": {"notes": ["DFT reaches this structure both by itself and after a learned potential has taken the relaxation's first steps. No distortion of lower symmetry was looked for, except any that an order of spins or orbitals brings, so the crystal may be unstable against one.", "Its volume ends 9% smaller than in the measured structure from which it began. The calculation leaves out thermal and zero-point expansion.", "The strongest bonds, judged by their lengths, form separate C₂₆H₃₀O₁₀ groups, and the shortest contact between those is H–H at 2.09 Å. Between atoms other than H it is C–O at 3.03 Å.", "No moments survive from a start with parallel spins.", "The band gap is indirect, from the zone-boundary point k = (0.5, 0.5, 0) to the zone-boundary point k = (0.5, 0.5, 0.5). The least direct gap lies at the zone-boundary point k = (0.5, 0.5, 0.5). Here k is in the reciprocal axes of the conventional cell."]}, "run_times": {"relaxation_and_ground_state": ["The learned potential PET-MAD, first guess at the structure, which DFT may not use (66 atoms): 55 s on 4 vCPUs (AMD EPYC).", "r²SCAN+rVV10 single point, 2 runs (66 atoms, spin-polarised): 12 s (18 k-points) and 36 s (3×3×3 k-mesh) on 16 vCPUs.", "r²SCAN+rVV10 relaxation, 4 runs (66 atoms): from 13 s (12 k-points, 5 steps) to 32 s (18 k-points, 14 steps) on 16 vCPUs (AMD EPYC), summing to 95 s.", "r²SCAN+rVV10 single point with band energies, 3 runs (66 atoms, 3×3×3 k-mesh): from 19 s (bands at 30 k-points) to 29 s (bands at 108 k-points) on 16 vCPUs (AMD EPYC), summing to 70 s.", "Together these used 60 vCPU-minutes."]}}